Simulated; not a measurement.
{"formula": "BaSr2Te3", "space_group": "P-3m1", "property": "effective masses", "method": {"name": "r²SCAN+rVV10 without spin–orbit coupling or phonons, as the bare bands' conductivity masses, averaged over each edge's carriers at 300 K", "program": "The DFT code and BoltzTraP2 26.3.1", "known_error": "In our tests against HSE06 with spin–orbit coupling, r²SCAN's mean masses were 8% off for the electrons of 12 semiconductors and 13% off for the holes of nine, which were mostly too light."}, "notes": ["A carrier's mass is the harmonic mean over directions.", "The distance to the next band is the least at one k-point, among the states within 0.1 eV of the edge.", "Spin–orbit coupling on its heavy atoms can change the masses markedly.", "The remaining notes are on the crystal's structure and ground state.", "The gap in r²SCAN+rVV10 is typically 20 to 30% too narrow, by our tests.", "With spin–orbit coupling a gap in r²SCAN+rVV10 is usually too narrow, so it needn't be nearer the real one than the gap without."], "values": {"electron_mass_mₑ": 0.37, "electron_masses_by_direction_mₑ": {"in the ab plane": 0.37, "along c": 0.38}, "electron_density_of_states_mass_mₑ": 0.94, "effective_density_of_conduction_states_at_300_K_per_cm3": 2.3e+19, "conduction_bottom_at": "M", "distance_to_the_next_conduction_band_eV": 1.35, "hole_mass_mₑ": 0.67, "hole_density_of_states_mass_mₑ": 1.0, "effective_density_of_valence_states_at_300_K_per_cm3": 2.5e+19, "valence_top_at": "Γ", "distance_to_the_next_valence_band_eV": 0.0}, "structure": {"cell": {"a": 4.794, "c": 11.76}, "sites": [["Ba", "1a", 0, 0, 0], ["Sr", "2d", "1/3", "2/3", 0.3389], ["Te", "1b", 0, 0, 0.5], ["Te", "2d", "1/3", "2/3", 0.8218]], "relaxed_in": "r²SCAN+rVV10", "starting_structure": "a calculated one from the Open Quantum Materials Database"}, "ground_state": {"method": "r²SCAN+rVV10", "program": "dft", "energy_above_hull_meV_per_atom": 6, "magnetic_order": "none"}, "run_times": {"this_property": ["r²SCAN+rVV10 single point with band energies (6 atoms, 50 k-points, bands at 31 k-points): 9 s on 4 vCPUs (AMD EPYC).", "r²SCAN+rVV10 single point with band energies, 5 runs (6 atoms, 50 k-points): from 7 s (bands at 256 k-points) to 17 s (bands at 320 k-points) on 16 vCPUs (AMD EPYC), summing to 54 s.", "BoltzTraP2, band interpolation and Boltzmann transport (6 atoms, 5 bands, 677 irreducible k-points): 17 s on 4 vCPUs (Intel Xeon).", "Together these used 16 vCPU-minutes."]}}